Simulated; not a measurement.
{"material": "amorphous SiO₂/largely crystalline HfO₂ with an oxide layer of 75% Lu and 25% Zr", "family": "dipole layers between amorphous silica and largely crystalline hafnia", "design": {"dopant": "Lu", "codopant": "Zr", "share": 25}, "added_cations_1e14_per_cm2": {"Lu": 5.44, "Zr": 1.81}, "method": "Learned potentials made this structure. NEP89 quenched the two films, and PET-MAD relaxed them, and then, with every mass set to 25 u, melted the middle of the stack at 5000 K, held it at 3200 K for 4.5 ps, cooled it to 1400 K in 9 ps and then to 100 K, and relaxed it. r²SCAN at 500 eV (PAW, Γ point, dipole correction) then relaxed it for up to 12 steps, towards 0.12 eV/Å. Atoms tagged 0 stayed where the potentials put them, and those tagged 2 moved as one body. The undoped stacks' and crystalline oxides' values were calculated beforehand in the DFT code, with the same PAW files. A threshold shift is the vacuum step of a blank, which is the same stack with a layer of HfO₂, less this stack's.", "check_against_measurements": "This method missed its check: for six elements, differences between mean shifts were 0.32 V off, where 0.25 was allowed and predicting no change gives 0.44. That supports a large change's direction, and not its size. The other quantities are unchecked. No measured shift was compared for Lu. No measured shift was compared for Zr.", "limits": "There is no silicon channel, gate metal or fixed charge, and the layer was put at the interface by hand. The potentials have no explicit long-range electrostatics. PET-MAD's energies favour large dipoles more than r²SCAN's do, so it probably exaggerates differences between layers. The slab's free faces can set its gap. The melt's height is fixed by an assumed volume for each oxide, which the added thickness mostly repeats.", "note": "This is one small glass. Its step scatters from glass to glass by 0.6 to 1.2 V, depending on the layer, so only the mean of many is a prediction. A state's shares are as the DFT code divides it among the atoms, and another division would give other shares.", "zero_of_the_shifts": "The blank only adds HfO₂ to HfO₂, which should shift nothing, yet its vacuum step lies 0.26 ± 0.05 V from that of the stack with no layer, for an unknown cause. So the zero of these shifts is unsure by about that much, and those from the blank were mostly more negative than the measured ones. This layer's mean shift is negative from the blank and positive from the stack with no layer, so the calculation doesn't show which way it moves a threshold.", "threshold_shift_of_all_cells_V": {"mean": -0.255, "standard_error": 0.071, "cells": 127, "mean_from_the_stack_with_no_layer": 0.009}, "r2SCAN": {"vacuum_step_hafnia_less_silica_eV": -2.397, "slab_gap_eV": 3.853, "highest_filled_state_shares": {"Si": 0.04, "O": 0.94, "Hf": 0.0, "Lu": 0.01, "Zr": 0.0}, "lowest_empty_state_shares": {"Si": 0.0, "O": 0.39, "Hf": 0.61, "Lu": 0.0, "Zr": 0.0}, "threshold_shift_V": 0.797, "largest_force_left_eV_per_angstrom": 0.055, "dopants": {"Lu": {"effective_coordination_number": 4.86, "oxygen_bond_angstrom": 2.189, "share_of_its_oxygens_on_Si": 0.52, "share_of_its_oxygens_on_Hf": 0.48}, "Zr": {"effective_coordination_number": 4.99, "oxygen_bond_angstrom": 2.069, "share_of_its_oxygens_on_Si": 0.4, "share_of_its_oxygens_on_Hf": 0.6}}, "Si_O_Si_bridges": 41, "oxygens_on_one_Si": 15, "O_O_bonds": 0}, "structure_from_the_learned_potentials": {"cell_angstrom": [10.5, 10.5, 29.0], "elements": "Si Si Si Si O Si O O O O O O O O Si O Si O O O O Si Si O Si O Si Si O Si O Si O O Si O O Si Si O Si O O O Si O Si O O O O O O O O Si O O O Si O O O O O O Si O O O Si O O O O Hf Hf Hf O O Hf O Hf O Hf O O Hf O O Hf Hf O O Hf Hf O O Hf Hf O O O O Hf O O Hf O Hf O O Hf O O O O O O O Hf O O O O Hf Hf O O O O O Hf Hf O O O O O O O O Hf Hf O O Lu O O Lu Lu O O O O O Lu O Zr Lu O Lu Zr O O", "tags": "101101010100101010011001100100000010100100011100110111110010110101011110122222222111122111122121111111221112212121212212111211212211122212122222111111111111111111111", "positions_angstrom": [[0.773, 2.074, 12.269], [0.029, 0.477, 6.185], [5.633, 1.306, 10.911], [1.172, 1.035, 9.682], [0.359, 4.674, 5.546], [8.875, 1.672, 10.37], [9.82, 3.483, 7.568], [9.604, 1.891, 11.924], [0.684, 6.24, 7.756], [7.248, 1.361, 11.257], [0.181, 1.954, 5.534], [3.672, 9.9, 7.837], [3.577, 3.558, 13.357], [10.15, 7.222, 5.557], [4.497, 3.907, 9.476], [7.643, 7.976, 5.635], [10.327, 6.151, 9.131], [6.54, 6.491, 7.433], [8.519, 3.264, 5.265], [5.205, 8.011, 9.042], [9.311, 10.485, 13.676], [5.299, 6.483, 8.445], [2.772, 0.63, 7.236], [2.226, 6.114, 11.763], [4.635, 2.402, 13.566], [7.267, 3.893, 7.487], [9.726, 9.904, 8.706], [1.773, 4.72, 10.973], [4.418, 3.445, 7.936], [9.18, 8.419, 6.062], [9.658, 9.838, 5.386], [4.358, 3.107, 6.366], [4.987, 6.878, 5.354], [2.139, 1.494, 8.464], [1.784, 7.694, 14.943], [1.559, 10.446, 6.394], [1.169, 1.63, 13.742], [0.732, 6.16, 6.126], [6.57, 6.749, 5.845], [3.114, 8.916, 10.32], [3.713, 6.039, 6.017], [9.44, 8.628, 7.681], [3.912, 6.239, 7.621], [5.244, 2.729, 10.272], [4.278, 9.338, 9.299], [0.397, 0.105, 15.834], [8.556, 4.02, 8.442], [9.779, 0.637, 7.63], [4.914, 1.261, 12.405], [9.397, 8.521, 15.36], [2.232, 6.563, 5.624], [0.561, 4.971, 9.963], [5.348, 5.31, 9.566], [8.113, 6.224, 15.089], [8.231, 3.048, 9.7], [7.966, 7.792, 15.434], [7.074, 5.351, 5.194], [8.817, 5.601, 8.765], [1.462, 8.278, 16.395], [9.993, 3.36, 5.957], [10.434, 7.461, 10.055], [10.392, 1.967, 9.679], [3.708, 4.437, 5.669], [0.709, 9.931, 9.461], [3.584, 1.677, 6.277], [2.406, 0.276, 17.881], [7.146, 3.866, 5.863], [3.053, 4.14, 10.158], [5.183, 0.055, 9.984], [8.714, 0.053, 9.811], [10.278, 9.66, 14.592], [5.812, 2.971, 5.632], [9.348, 2.887, 18.125], [0.676, 6.596, 23.753], [7.68, 6.595, 23.746], [4.179, 10.477, 22.275], [5.928, 2.641, 23.376], [7.679, 10.478, 22.277], [5.929, 4.112, 21.983], [9.431, 6.64, 21.79], [9.428, 2.641, 23.382], [4.49, 9.654, 16.387], [3.974, 9.283, 18.457], [2.116, 8.431, 18.849], [0.726, 9.562, 17.765], [5.93, 6.639, 21.79], [9.429, 4.112, 21.992], [5.822, 6.72, 19.593], [3.406, 7.768, 14.543], [4.196, 5.406, 20.154], [4.156, 4.023, 18.51], [7.679, 5.226, 22.273], [7.675, 3.789, 23.803], [0.75, 2.787, 19.76], [0.679, 5.228, 22.278], [7.765, 4.197, 18.454], [2.64, 2.806, 17.872], [7.417, 8.096, 16.952], [9.513, 1.566, 19.67], [2.375, 1.573, 19.587], [4.194, 1.627, 14.981], [5.908, 5.102, 18.254], [2.425, 1.392, 21.793], [2.428, 9.365, 21.992], [7.154, 4.506, 14.848], [0.688, 5.871, 20.09], [4.886, 7.504, 17.747], [0.677, 10.479, 22.279], [5.93, 1.389, 21.793], [7.926, 9.395, 18.448], [2.425, 6.643, 21.795], [7.773, 0.194, 20.129], [4.179, 5.227, 22.274], [7.478, 7.927, 19.714], [4.18, 6.594, 23.748], [1.665, 1.094, 11.238], [9.428, 9.363, 21.987], [4.18, 3.786, 23.801], [4.107, 0.178, 20.028], [5.93, 9.361, 21.986], [5.887, 1.444, 19.676], [8.635, 3.212, 14.304], [7.663, 5.474, 20.151], [0.678, 1.346, 23.753], [7.498, 2.688, 19.771], [9.327, 6.722, 19.688], [2.428, 2.64, 23.379], [1.195, 3.621, 12.011], [7.677, 9.037, 23.803], [0.676, 9.038, 23.804], [4.288, 7.977, 20.053], [2.606, 5.386, 18.166], [2.558, 6.693, 19.702], [2.427, 7.891, 23.38], [4.179, 9.036, 23.802], [0.679, 3.789, 23.806], [9.351, 5.463, 18.159], [7.679, 1.346, 23.752], [6.664, 8.342, 14.605], [4.178, 1.344, 23.747], [2.429, 4.113, 21.989], [9.428, 1.392, 21.796], [5.929, 7.889, 23.376], [9.428, 7.89, 23.376], [5.41, 2.343, 17.809], [9.802, 8.378, 18.667], [0.757, 4.141, 18.008], [4.17, 2.716, 20.012], [7.325, 0.897, 15.546], [3.277, 5.571, 13.707], [1.99, 1.677, 15.657], [7.44, 3.653, 16.542], [5.246, 5.725, 14.927], [9.378, 0.314, 17.959], [0.588, 3.073, 16.187], [1.539, 6.131, 14.715], [1.457, 8.21, 11.216], [6.123, 3.018, 13.813], [5.576, 0.887, 16.361], [7.882, 1.485, 13.347], [0.988, 8.74, 13.835], [9.187, 2.124, 16.128], [5.11, 7.692, 15.699], [6.047, 10.367, 18.258], [0.666, 0.234, 19.994]]}, "structure_after_r2SCAN": {"cell_angstrom": [10.5, 10.5, 29.0], "elements": "Si Si Si Si O Si O O O O O O O O Si O Si O O O O Si Si O Si O Si Si O Si O Si O O Si O O Si Si O Si O O O Si O Si O O O O O O O O Si O O O Si O O O O O O Si O O O Si O O O O Hf Hf Hf O O Hf O Hf O Hf O O Hf O O Hf Hf O O Hf Hf O O Hf Hf O O O O Hf O O Hf O Hf O O Hf O O O O O O O Hf O O O O Hf Hf O O O O O Hf Hf O O O O O O O O Hf Hf O O Lu O O Lu Lu O O O O O Lu O Zr Lu O Lu Zr O O", "tags": "101101010100101010011001100100000010100100011100110111110010110101011110122222222111122111122121111111221112212121212212111211212211122212122222111111111111111111111", "positions_angstrom": [[0.774, 2.023, 12.25], [0.029, 0.477, 6.185], [5.634, 1.262, 10.854], [1.176, 1.019, 9.671], [0.359, 4.674, 5.546], [8.883, 1.658, 10.339], [9.82, 3.483, 7.568], [9.611, 1.801, 11.9], [0.684, 6.24, 7.756], [7.243, 1.329, 11.201], [0.181, 1.954, 5.534], [3.672, 9.9, 7.837], [3.595, 3.318, 13.339], [10.15, 7.222, 5.557], [4.498, 3.887, 9.471], [7.643, 7.976, 5.635], [10.333, 6.122, 9.124], [6.54, 6.491, 7.433], [8.519, 3.264, 5.265], [5.216, 8.001, 9.046], [9.388, 10.199, 13.518], [5.299, 6.483, 8.445], [2.772, 0.63, 7.236], [2.246, 6.038, 11.707], [4.654, 2.161, 13.527], [7.267, 3.893, 7.487], [9.726, 9.904, 8.706], [1.75, 4.654, 10.933], [4.418, 3.445, 7.936], [9.18, 8.419, 6.062], [9.658, 9.838, 5.386], [4.358, 3.107, 6.366], [4.987, 6.878, 5.354], [2.139, 1.494, 8.464], [1.884, 7.449, 14.817], [1.559, 10.446, 6.394], [1.154, 1.509, 13.704], [0.732, 6.16, 6.126], [6.57, 6.749, 5.845], [3.137, 8.906, 10.316], [3.713, 6.039, 6.017], [9.44, 8.628, 7.681], [3.912, 6.239, 7.621], [5.232, 2.714, 10.294], [4.283, 9.323, 9.274], [0.406, -0.169, 15.744], [8.556, 4.02, 8.442], [9.779, 0.637, 7.63], [4.906, 1.069, 12.327], [9.446, 8.256, 15.252], [2.232, 6.563, 5.624], [0.54, 4.906, 9.931], [5.342, 5.297, 9.564], [8.226, 5.925, 14.916], [8.244, 3.051, 9.708], [8.028, 7.487, 15.234], [7.074, 5.351, 5.194], [8.817, 5.601, 8.765], [1.549, 8.019, 16.269], [9.993, 3.36, 5.957], [10.457, 7.413, 10.069], [10.399, 1.955, 9.666], [3.708, 4.437, 5.669], [0.708, 9.921, 9.455], [3.584, 1.677, 6.277], [2.397, -0.166, 17.814], [7.146, 3.866, 5.863], [3.042, 4.079, 10.144], [5.214, 0.037, 9.898], [8.709, 0.038, 9.802], [10.325, 9.399, 14.487], [5.812, 2.971, 5.632], [9.307, 2.435, 18.068], [0.641, 6.088, 23.65], [7.644, 6.088, 23.642], [4.144, 9.969, 22.172], [5.893, 2.134, 23.272], [7.643, 9.971, 22.174], [5.893, 3.604, 21.88], [9.396, 6.133, 21.687], [9.392, 2.134, 23.279], [4.507, 9.303, 16.282], [3.939, 8.834, 18.331], [2.077, 7.97, 18.743], [0.7, 9.151, 17.688], [5.894, 6.132, 21.687], [9.394, 3.605, 21.888], [5.778, 6.264, 19.479], [3.496, 7.523, 14.424], [4.152, 4.931, 20.064], [4.128, 3.565, 18.434], [7.644, 4.719, 22.169], [7.639, 3.282, 23.7], [0.72, 2.294, 19.698], [0.644, 4.721, 22.175], [7.712, 3.723, 18.38], [2.618, 2.356, 17.792], [7.38, 7.752, 16.733], [9.47, 1.083, 19.578], [2.356, 1.103, 19.502], [4.216, 1.347, 14.92], [5.861, 4.654, 18.174], [2.39, 0.885, 21.69], [2.392, 8.857, 21.888], [7.238, 4.209, 14.735], [0.647, 5.379, 19.973], [4.942, 7.12, 17.632], [0.641, 9.972, 22.175], [5.895, 0.882, 21.689], [7.901, 8.941, 18.319], [2.39, 6.136, 21.691], [7.757, -0.309, 20.035], [4.143, 4.72, 22.171], [7.445, 7.439, 19.545], [4.145, 6.086, 23.645], [1.694, 1.096, 11.211], [9.392, 8.856, 21.883], [4.144, 3.279, 23.698], [4.092, -0.308, 19.927], [5.894, 8.854, 21.883], [5.86, 0.978, 19.583], [8.681, 2.9, 14.231], [7.634, 4.996, 20.061], [0.643, 0.839, 23.65], [7.471, 2.203, 19.712], [9.283, 6.261, 19.575], [2.393, 2.133, 23.275], [1.18, 3.586, 12.017], [7.642, 8.53, 23.7], [0.64, 8.531, 23.7], [4.237, 7.5, 19.932], [2.594, 4.949, 18.07], [2.518, 6.24, 19.602], [2.392, 7.384, 23.276], [4.144, 8.528, 23.699], [0.643, 3.282, 23.702], [9.282, 5.01, 18.062], [7.643, 0.839, 23.649], [6.74, 8.032, 14.389], [4.142, 0.837, 23.644], [2.393, 3.606, 21.886], [9.393, 0.885, 21.693], [5.894, 7.382, 23.272], [9.392, 7.383, 23.273], [5.435, 1.946, 17.743], [9.772, 7.904, 18.529], [0.714, 3.724, 18.006], [4.138, 2.242, 19.934], [7.325, 0.561, 15.419], [3.347, 5.353, 13.578], [1.998, 1.401, 15.597], [7.451, 3.334, 16.434], [5.33, 5.451, 14.816], [9.347, -0.141, 17.86], [0.566, 2.763, 16.152], [1.605, 5.896, 14.589], [1.493, 8.145, 11.225], [6.153, 2.746, 13.758], [5.59, 0.525, 16.254], [7.909, 1.196, 13.25], [1.065, 8.512, 13.734], [9.201, 1.785, 16.024], [5.232, 7.387, 15.573], [6.059, 9.967, 18.143], [0.633, -0.26, 19.889]]}, "run_times": ["melt and quench of 2 cells with the learned potential PET-MAD, 64 runs (165 atoms): 2,137 to 4,841 s each on 4 vCPUs (AMD EPYC, Intel Xeon).", "r²SCAN relaxation, 127 runs (165 atoms): 140 to 736 s each on 16 vCPUs (AMD EPYC, Intel Xeon).", "HSE06 single point, 4 runs (165 atoms): 404 to 910 s each on 16 vCPUs (AMD EPYC, Intel Xeon)."]}